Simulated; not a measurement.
{"formula": "Sc2Ag4In3", "space_group": "P-3m1", "property": "orbital make-up of the electronic states", "method": {"name": "r²SCAN, with Löwdin's projections of the states", "program": "our DFT code", "known_error": "In our tests on 61 crystals, our DFT code and VASP agreed within 0.05 eV on a centre and 1 point on a share nine times in ten, but another choice of orbitals often changes a share by 10 to 60% of itself, and typically moves a centre by 0.1 eV, or by 0.3 for an early metal's d and 0.7 for a metal's p."}, "notes": ["Our DFT code projects the states on free atoms' orbitals, made orthogonal by Löwdin's method, and our own script averages over energy, so counts and shares are approximate.", "A shell's centre is the mean energy of the middle 80% of its filled states, over all its element's atoms, and its marks are the means around their 10% and 90% points. Its count includes its share of the bonds, so a formally empty shell has one too.", "Energies are from the Fermi level, and states are counted down to −12 eV, or −17 for Sc 3d, In 5s and In 5p. A shell may have gaps between its marks, so its centre is a mean and needn't be a level. Weight in a distant band can pull a mark far out, and the centre too.", "Densities of states are of both spins, and are converged to about 5%, except beside narrow peaks and in dips. Those at the Fermi level are averaged over about 0.1 eV, so beside a steep edge they take in its tail.", "The rest of the states lies in shells that aren't named, such as most elements' outer s, or in no orbital, as between the atoms. Most metals' empty p shells aren't projected on, so their neighbours' counts and shares take in part of that weight.", "The d shell of Sc is wide enough to take in part of the neighbours' states, so its weight in the filled states and at the Fermi level can be too high.", "These states are calculated without spin–orbit coupling, which would split In 5p."], "values": {"filled_shells": {"Sc 3d": {"electrons_per_atom": 1.9, "centre_eV": -1.9, "lower_mark_eV": -5.9, "upper_mark_eV": -0.2}, "Ag 4d": {"electrons_per_atom": 9.8, "centre_eV": -5.44, "lower_mark_eV": -6.1, "upper_mark_eV": -4.6}, "In 5s": {"electrons_per_atom": 1.2, "centre_eV": -6.18, "lower_mark_eV": -8.5, "upper_mark_eV": -1.9}, "In 5p": {"electrons_per_atom": 2.6, "centre_eV": -3.13, "lower_mark_eV": -6.6, "upper_mark_eV": -0.7}}, "states_at_the_fermi_level_per_eV_per_atom": 0.4, "mean_states_per_eV_per_atom_in_ranges_from_the_fermi_level": {"−1.5 to 0 eV": 0.41, "−0.3 to 0 eV": 0.4, "0 to 0.3 eV": 0.3, "0 to 1.5 eV": 0.55}, "shares_at_the_fermi_level_percent": {"Sc 3d": 54, "In 5p": 23, "Ag 4d": 5, "In 5s": 5, "the rest": 13}, "states_at_the_fermi_level_per_eV_per_atom_of_its_element": {"Sc 3d": 0.98, "Ag 4d": 0.047, "In 5s": 0.055, "In 5p": 0.28}}, "structure": {"cell": {"a": 4.821, "c": 8.886}, "sites": [["Sc", "2d", "1/3", "2/3", 0.2153], ["Ag", "2c", 0, 0, 0.3284], ["Ag", "2d", "1/3", "2/3", 0.8935], ["In", "1a", 0, 0, 0], ["In", "2d", "1/3", "2/3", 0.5712]], "relaxed_in": "r²SCAN", "starting_structure": "a calculated one from the Alexandria database"}, "ground_state": {"method": "r²SCAN", "program": "our DFT code", "energy_above_hull_meV_per_atom": 63, "magnetic_order": "none"}, "notes_on_the_results": {"notes": ["Within 1.5 eV of the Fermi level the density of states, per eV and atom and averaged over about 0.1 eV, is highest (1.32) at the upper end of that range. Within 1.5 eV of the Fermi level it is lowest (0.25) at +0.20 eV."]}, "run_times": {"this_property": ["Our DFT code, r²SCAN single point with density of states (9 atoms, 324 k-points, 2,048-point k-mesh for the density of states): 20 s on 16 vCPUs (AMD EPYC)."]}}